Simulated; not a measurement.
{"formula": "Ca3Zn2In4", "space_group": "C2/m", "property": "Bader charges", "method": {"name": "r²SCAN, with Bader's analysis of the density", "program": "our DFT code", "known_error": "In our tests on over 100 crystals, our DFT code's and VASP's mean charges of an element differed by 0.01 e in the median, and by about 0.3 e at most, in perchlorates, where our DFT code's match a calculation with all the electrons."}, "notes": ["Sites are numbered by element in the order of the structure's list, and are given only where an element's atoms differ by 0.05 e or more.", "A Bader charge is not an oxidation state: in a salt it's usually smaller, and in an alloy it also counts how the atoms share the space.", "Our own script averages the atoms' charges, and gives any maximum of the density on a bond between two like atoms of a non-metal or metalloid to those atoms.", "Electrons between the atoms, as in an electride, count as an atom's unless the density has a maximum there."], "structure": {"cell": {"a": 11.131, "b": 4.744, "c": 9.242, "beta": 112.71}, "sites": [["Ca", "2a", 0, 0, 0], ["Ca", "4i", 0.3254, 0, 0.3517], ["Zn", "4i", 0.3994, 0, 0.7284], ["In", "4i", 0.0297, 0, 0.3593], ["In", "4i", 0.2578, 0, 0.9124]], "relaxed_in": "r²SCAN", "starting_structure": "a calculated one from the Alexandria database"}, "values": {"mean_charges_e": {"Ca": 1.36, "Zn": -0.52, "In": -0.75}, "charges_of_unlike_sites_e": {"In1": -0.82, "In2": -0.69}, "mean_basin_volumes_Å3": {"Ca": 15.2, "Zn": 25.2, "In": 32.3}}, "ground_state": {"method": "r²SCAN", "program": "our DFT code", "energy_above_hull_meV_per_atom": 16, "magnetic_order": "none"}, "run_times": {"this_property": ["Our DFT code, r²SCAN single point with Bader charges (9 atoms, 480 k-points): 15 s on 16 vCPUs (AMD EPYC)."]}}